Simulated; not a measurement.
{"formula": "Ce2GaAl5", "space_group": "Amm2", "property": "electric field gradients and quadrupole couplings", "method": {"name": "r²SCAN", "program": "dft", "known_error": "In our tests on 74 crystals, none a known magnet or with a U, 83 quadrupole couplings lay typically 10% from the measured ones, but small ones can be far off, and in four salts with nearly degenerate d orbitals Fe's Mössbauer splittings were mostly 1.6 to 3 times too large."}, "notes": ["The gradients are for atoms at rest. Vzz is the tensor's principal value of largest size. A coupling is the size of eQVzz/h, for the isotope's tabulated quadrupole moment Q (Stone, IAEA, INDC(NDS)-0833, 2021). A site's number counts its element's sites in the structure's order.", "Spin–orbit coupling is left out, which can move the gradients at and beside Ce. In our tests it moved some heavy elements' by next to nothing, and Bi's in Bi₂Se₃ by over half.", "The remaining notes are on the crystal's structure and ground state.", "r²SCAN leaves the 4f electron of trivalent Ce at the Fermi level, which can make an insulator a metal. A partly filled 4f shell has several states in r²SCAN, and a calculation can end in one that is up to 0.1 eV per atom above the lowest.", "r²SCAN can give a metal moments that are too large, or that the real one lacks, and can choose the wrong order."], "caution": "Some of these results are doubtful; see the notes after them.", "structure": {"cell": {"a": 4.558, "b": 6.529, "c": 11.341}, "sites": [["Ce", "2a", 0, 0, 0], ["Ce", "2b", 0.5, 0, 0.3346], ["Ga", "2a", 0, 0, 0.5262], ["Al", "2b", 0.5, 0, 0.8084], ["Al", "4d", 0, 0.2093, 0.736], ["Al", "4e", 0.5, 0.2105, 0.5984]], "relaxed_in": "r²SCAN", "starting_structure": "a calculated one from the Open Quantum Materials Database"}, "values": {"sites": {"Ce1": {"Vzz_1e21_V_per_m2": null}, "Ce2": {"Vzz_1e21_V_per_m2": null}, "Ga": {"Vzz_1e21_V_per_m2": 1.32, "asymmetry": 0.15, "isotope": "69Ga", "quadrupole_coupling_size_MHz": 5.44, "highest_NQR_line_MHz": 2.73}, "Al1": {"Vzz_1e21_V_per_m2": 0.27, "asymmetry": 0.64, "Vzz_axis": "along a", "isotope": "27Al", "quadrupole_coupling_size_MHz": 0.967, "highest_NQR_line_MHz": 0.272}, "Al2": {"Vzz_1e21_V_per_m2": -0.28, "asymmetry": 0.73, "isotope": "27Al", "quadrupole_coupling_size_MHz": 1.01, "highest_NQR_line_MHz": 0.279}, "Al3": {"Vzz_1e21_V_per_m2": 0.58, "asymmetry": 0.43, "Vzz_axis": "along a", "isotope": "27Al", "quadrupole_coupling_size_MHz": 2.05, "highest_NQR_line_MHz": 0.594}}}, "ground_state": {"method": "r²SCAN", "program": "dft", "energy_above_hull_meV_per_atom": 6, "magnetic_order": "antiferromagnetic", "kind_of_order_is_decided_in_this_method": false}, "notes_on_the_results": {"notes": ["In 10²¹ V/m², Vzz comes out as +1.02 (asymmetry 0.91) at Ce1 and +1.78 (asymmetry 0.52) at Ce2. That isn't given as a value, since the f shell may be partly filled, and this calculation can't be relied on for which of its orbitals are filled.", "At Al1, a coarser mesh of k-points changes the gradient by 19%.", "At Al2, a coarser mesh of k-points changes the gradient by 14%.", "At Al3, a coarser mesh of k-points changes the gradient by 15%.", "At Ga, a coarser mesh of k-points may change the gradient by up to a quarter, or by 0.04 × 10²¹ V/m² where it is small.", "The gradients are those of the magnetic state, whose order, uneven filling of the orbitals or slight distortion can give a site a gradient or an asymmetry that the structure's symmetry forbids. Where it makes a site's atoms differ, the largest is given. Vzz runs from +0.55 to +0.58 at Al3. An NQR line leaves out the hyperfine field of that order, which would split it.", "Where the asymmetry is near 1, Vzz's sign and axis say little.", "The remaining notes are on the crystal's structure and ground state.", "The magnetic order is undecided, since the lowest states are too close to rank with confidence.", "In its magnetic order, a distortion shifts atoms by up to 0.01 Å, which is averaged out in the structure that is given."]}, "run_times": {"this_property": ["r²SCAN single point with electric field gradients, 2 runs (16 atoms, spin-polarised): 27 min (336 k-points) and 2.0 h (616 k-points) on 16 vCPUs (Intel Xeon).", "r²SCAN single point (16 atoms, 336 k-points, spin-polarised): 2.0 h on 16 vCPUs (Intel Xeon).", "Together these used 71 vCPU-hours."]}}